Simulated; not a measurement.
{"subject": "Diffusion of one C adatom on bare TiC(100)", "series": ["Adatoms on bare TiC(100), in which the adatom changes", "C adatoms on bare faces of compounds and semiconductors, in which the substrate changes"], "substrate": "The cell has Ti₃₆C₃₆ and one adatom, in 9.17 × 9.17 Å at 90°, and is 22.0 Å high. The slab was cut from the bulk crystal, with 4 atomic layers. The lowest 2 are held at the bulk's places. Its lattice constants are r²SCAN+rVV10's. The clean slab was relaxed in each semilocal method, also from one random shake, which found nothing lower by over 0.02 eV.", "method": {"r²SCAN+rVV10": "Plane-wave PAW in the DFT code, with a cutoff of 450 eV (the middle of a smooth one), 4 × 4 k-points shifted off Γ, Gaussian smearing of 0.15 eV extrapolated to zero, and a dipole correction. Sites and saddles were run without spin, unless a test of each found a lower magnetic state. Each site and saddle is converged to 0.03 eV/Å on DFT's own forces, and each saddle's DFT curvature along its path is negative or nearly zero, unless a doubt says otherwise. Forces had an SCF tolerance of 1e-6 eV an atom, which is looser than the default. Each energy had the default, and the program's search for lower electronic states.", "rev-vdW-DF2": "Converged in the same way in the same cell, with a cutoff of 420 eV. Its points began at r²SCAN+rVV10's, and it had no search of its own for other sites or paths.", "RPBE": "Converged in the same way in the same cell, with a cutoff of 420 eV. Its points began at r²SCAN+rVV10's, and it had no search of its own for other sites or paths.", "search": "The learned potential PET-MAD-S v1.6.0, corrected to this case's 13 r²SCAN+rVV10 points, proposed the structures. From 6 unlike places it found 3 sites and traced 4 paths between sites. Exchange with the surface's atoms isn't covered. Every energy here is DFT's, but which sites a saddle joins, and the stability of each point in other directions, rest on that corrected potential.", "left_out": "The energies have no zero-point or thermal part, and no spin–orbit coupling. The cell is neutral, and the surface has no defects but those named."}, "known_errors": ["Against 87 measured barriers on flat faces, mostly of metals, r²SCAN+rVV10's median error is 26% (0.08 eV), more often too high than too low, which misses our mark of 20%. Between cases that share an adatom or a substrate and differ by over 0.1 eV, it has the right order in 169 of 186 pairs, with a mean error of 47% of the mean difference. The measurements have errors too, and those of different laboratories sometimes differ severalfold. Only 9 of them aren't on metals (Ge(001), Si(001), TiO2(110), graphene), and there the median error is 31% (0.09 eV), or 26% in PBEsol.", "Against 26 measured adsorption energies of metal atoms, nearly all on metals, r²SCAN+rVV10's median error is 26% (0.53 eV; always guessing the measured median gives 15%), and it binds too strongly in 21. That misses our mark of 10%.", "A harder search from other starts, begun on another potential, was made for 19 random cases of this sort (4 slower ones, on the less symmetric faces above all, had not ended, and may do worse). It changed 1 of 18 barriers by over 0.03 eV (+0.12 eV), and 3 more had a value in only one of the searches. Rearranged structures are only met by chance, and it met one over 0.1 eV below the usual search's lowest in 4 of those cases. In one its lowest site was 0.1 eV (3%) lower.", "Thicker or wider slabs of this sort weren't tried with an adatom."], "meanings": "An adsorption energy is from the clean slab and the free atom, and is negative where the atom binds. A barrier for hopping is the highest saddle on the lowest route that was found from the adatom's lowest site to a copy of it, less that site's energy. A structure counts as rearranged, and not as a site, if an atom of the slab has left its place, or if the adatom lies over 2 Å below where it would touch the slab from above (by covalent radii).", "energies_eV": {"barrier for hopping, in the easiest direction": {"r²SCAN+rVV10": 1.333, "rev-vdW-DF2": 1.219, "RPBE": 1.247}, "adsorption energy": {"r²SCAN+rVV10": -6.719, "rev-vdW-DF2": -6.831, "RPBE": -6.411}}, "agreement_between_methods": ["The barrier for hopping spans 0.114 eV among these 3 methods, or 9% of their mean size.", "The adsorption energy spans 0.420 eV among these 3 methods, or 6% of their mean size.", "They agree on the sign of each energy that more than one of them gives."], "rates_per_second": {"about": "At 25, 100, 250 and 400 °C, for crossing one copy of that saddle from the site that its barrier counts from, by transition-state theory with no tunnelling or recrossing. Every method takes r²SCAN+rVV10's prefactors, which treat the adatom alone, on a held slab, as a quantum harmonic oscillator. The prefactors haven't been checked against measurements, and an error of 0.1 eV in a barrier changes a rate 49-fold at 25 °C and 5.6-fold at 400 °C.", "hopping, in the easiest direction": {"prefactor": "1.5e14, 1.0e14, 7.1e13, 6.0e13 (from vibrations of 17.2, 24.0 and 34.3 THz at the site, and 13.5 and 23.1 THz across the saddle)", "r²SCAN+rVV10": "4.5e-9, 1.0e-4, 1.0e1, 6.3e3", "rev-vdW-DF2": "3.8e-7, 3.5e-3, 1.3e2, 4.5e4", "RPBE": "1.3e-7, 1.5e-3, 6.9e1, 2.8e4", "fastest_over_slowest": "85, 35, 13, 7.1"}}, "routes_in_r²SCAN+rVV10": {"barrier for hopping, in the easiest direction": "Routes of this height span the whole plane. On the corrected potential one of them has 4 moves, of 1.2, 0.7, 0.7 and 1.2 Å, and advances by (0.0, 3.1) Å."}, "sites_and_saddles_in_r²SCAN+rVV10": {"lowest site": {"nearest_neighbours_A": "2 C at 1.37, 2 Ti at 2.01", "height_over_the_clean_slab's_outermost_atom_A": 0.72, "most_displaced_atom_of_the_slab": "C, by 0.43 Å", "adatom's_Bader_charge_e": -0.77, "adatom's_Hirshfeld_moment_muB": 0.0, "change_in_the_work_function_eV": -0.21, "atoms_around_the_adatom_A": "C 0.00 0.00 0.00; C -1.33 0.00 -0.34; C 1.33 0.00 -0.34; Ti 0.00 -1.81 -0.86; Ti 0.00 1.81 -0.86; C 0.00 -1.52 -2.90; C 0.00 1.52 -2.90; Ti -1.51 0.00 -2.97; Ti 1.51 0.00 -2.97; C -1.55 -3.10 -0.73; C 1.55 -3.10 -0.73; C 1.55 3.10 -0.73; C -1.55 3.10 -0.73; Ti 3.08 -1.58 -0.79; Ti 3.08 1.58 -0.79; Ti -3.08 -1.58 -0.79; Ti -3.08 1.58 -0.79"}, "saddle of the hop": {"energy_over_the_lowest_site_eV": 1.333, "nearest_neighbours_A": "1 C at 1.38, 1 C at 2.03, 2 Ti at 2.06", "height_over_the_clean_slab's_outermost_atom_A": 1.01, "most_displaced_atom_of_the_slab": "C, by 0.20 Å", "adatom's_Bader_charge_e": -0.58, "adatom's_Hirshfeld_moment_muB": 0.0, "change_in_the_work_function_eV": 0.27, "adatom's_rough_share_of_the_motion_along_the_path": 0.62, "atoms_around_the_adatom_A": "C 0.00 0.00 0.00; C 1.10 0.00 -0.83; C -1.82 0.00 -0.90; Ti -0.36 1.71 -1.10; Ti -0.36 -1.71 -1.10; Ti 2.76 1.57 -1.10; Ti 2.76 -1.57 -1.10; Ti 1.18 0.00 -3.21; C 1.20 3.09 -1.03; C 1.20 -3.09 -1.03; C -0.33 1.53 -3.20; C -0.33 -1.53 -3.20; Ti -1.85 0.00 -3.21; C -1.88 3.09 -1.01; C -1.88 -3.09 -1.01; Ti -3.38 1.53 -1.10; Ti -3.38 -1.53 -1.10"}}, "clean_surface": {"work_function_eV": {"r²SCAN+rVV10": 4.51, "rev-vdW-DF2": 4.66, "RPBE": 4.27}, "top_layer's_d_band_centre_from_the_Fermi_level_eV": {"r²SCAN+rVV10": {"Ti": 1.91}}}, "free_atom": {"moment_muB": {"r²SCAN+rVV10": 2.0, "rev-vdW-DF2": 2.0, "RPBE": 2.0}}, "run_times": ["r²SCAN+rVV10 relaxation of a clean slab (72 atoms): 227 s on 16 vCPUs (AMD EPYC).", "search for sites and paths on the learned potential PET-MAD-S v1.6.0 (73 atoms): 123 s on 8 vCPUs (Intel Xeon).", "r²SCAN+rVV10 single points that steer the search in the DFT code, 2 runs (73 atoms): 72 to 147 s each on 16 vCPUs (AMD EPYC, Intel Xeon).", "search for sites and paths on the learned potential PET-MAD-S v1.6.0, corrected to the DFT points so far, 2 runs (73 atoms): 135 to 279 s each on 8 vCPUs (AMD EPYC).", "r²SCAN+rVV10 points that settle a minimum, and its search for lower states, in the DFT code (73 atoms): 295 s on 16 vCPUs (AMD EPYC).", "r²SCAN+rVV10 points that settle a saddle, and its search for lower states, in the DFT code (73 atoms): 718 s on 16 vCPUs (Intel Xeon).", "r²SCAN+rVV10 single point of a clean slab, with the search for lower states, in the DFT code (72 atoms): 916 s on 16 vCPUs (Intel Xeon).", "r²SCAN+rVV10 states of a free atom in the DFT code (1 atoms): 32 s on 8 vCPUs (AMD EPYC).", "r²SCAN+rVV10 single points for the adatom's vibrations in the DFT code, 2 runs (73 atoms): 251 to 260 s each on 16 vCPUs (AMD EPYC 9755, Intel Xeon).", "rev-vdW-DF2 relaxation of a clean slab, 2 runs (72 atoms): 14 to 147 s each on 16 vCPUs (AMD EPYC).", "rev-vdW-DF2 single point of a clean slab, with the search for lower states, in the DFT code (72 atoms): 226 s on 16 vCPUs (Intel Xeon).", "rev-vdW-DF2 states of a free atom in the DFT code (1 atoms): 68 s on 8 vCPUs (AMD EPYC).", "rev-vdW-DF2 points that settle a minimum, and its search for lower states, in the DFT code (73 atoms): 242 s on 16 vCPUs (Intel Xeon 6975P-C).", "rev-vdW-DF2 points that settle a saddle, and its search for lower states, in the DFT code (73 atoms): 696 s on 16 vCPUs (Intel Xeon).", "RPBE relaxation of a clean slab, 2 runs (72 atoms): 15 to 129 s each on 16 vCPUs (AMD EPYC).", "RPBE single point of a clean slab, with the search for lower states, in the DFT code (72 atoms): 181 s on 16 vCPUs (Intel Xeon).", "RPBE states of a free atom in the DFT code (1 atoms): 84 s on 8 vCPUs (AMD EPYC 9755).", "RPBE points that settle a minimum, and its search for lower states, in the DFT code (73 atoms): 374 s on 16 vCPUs (Intel Xeon).", "RPBE points that settle a saddle, and its search for lower states, in the DFT code (73 atoms): 170 s on 16 vCPUs (AMD EPYC)."]}